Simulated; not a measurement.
{"formula": "Cu2ZnSn0.875Ge0.125S4", "space_group": "Pmn2_1", "property": "random alloy", "of": {"alloy": "Cu2ZnSn1-xGexS4", "x": 0.125}, "method": {"name": "r²SCAN on a special quasirandom cell of 128 atoms, at 0 K and without the entropy of mixing; the gap is HSE06's without spin–orbit coupling, self-consistent on one k-point, plus what a dense mesh adds in the end members, and with degenerate band edges averaged", "program": "The DFT code, and icet 4.0 for the arrangement", "known_error": "In our tests on 80 compounds of Cu or Ag, HSE06 missed the measured gap by 0.35 eV on average, and was usually too narrow."}, "notes": ["In our tests two codes' mixing energies differed by up to 1.3 meV per atom, which here would be 0.10 eV in the interaction parameter.", "The cell holds only 2 Ge atoms, so it is a rough stand-in for a random alloy, above all for the bowing.", "The distances are means over each shared site's 4 nearest atoms."], "structure": {"cell": {"a": 7.583, "b": 6.599, "c": 6.288}, "sites": [["Cu", "4b", 0.2506, 0.1684, 0], ["Zn", "2a", 0, 0.3353, 0.4949], [{"Sn": 0.875, "Ge": 0.125}, "2a", 0, 0.6643, 0.9952], ["S", "2a", 0, 0.3205, 0.8676], ["S", "2a", 0, 0.6719, 0.3797], ["S", "4b", 0.2447, 0.1563, 0.3634]], "relaxed_in": "r²SCAN", "starting_structure": "one between the relaxed Cu2ZnSnS4 and Cu2ZnGeS4, both begun in the structure of Cu2ZnSnS4, which is a calculated one from the Materials Project"}, "values": {"band_gap_eV": 1.28, "band_gap_with_spin_orbit_eV": 1.28, "gap_type": "direct", "valence_top_at": "Γ", "conduction_bottom_at": "Γ", "bowing_at_this_x_eV": 0.11, "end_members_gaps_in_this_structure_eV": {"Cu2ZnSnS4": 1.22, "Cu2ZnGeS4": 1.78}, "mixing_energy_meV_per_atom": 1.5, "interaction_parameter_eV_per_shared_site": 0.107, "formation_energy_eV_per_atom": -0.564, "density_g_per_cm3": 4.58, "volume_Å3_per_atom": 19.67, "volume_above_vegards_law_percent": 0.0, "mean_nearest_neighbour_distances_Å": {"Sn–S": 2.43, "Ge–S": 2.27}}, "ground_state": {"method": "r²SCAN", "program": "dft", "energy_above_hull_meV_per_atom": 12}, "notes_on_the_results": {"notes": ["Among measured and predicted phases the hull is of Cu3SnS4 (I-42m), ZnS (F-43m), Cu3GeS4 (I-42m) and SnS (Pnma), and lies 11 meV per atom below the end members in this structure, from which the mixing energy is taken.", "The structure is the supercell's average, in Cu2ZnSnS4's symmetry, and the atoms lie up to 0.15 Å from its sites. A learned potential took the relaxation's first steps, and DFT finished it.", "The formation energy is relative to fcc Cu, hcp Zn, grey Sn, diamond Ge and orthorhombic S₈."]}, "run_times": {"this_property": ["r²SCAN single point, 6 runs (16 atoms): from 12 s (36 k-points, light settings) to 58 s (128 k-points) on 4 vCPUs (AMD EPYC), summing to 3.0 min.", "r²SCAN relaxation (16 atoms, 72 k-points, 5 steps): 11 s on 16 vCPUs (AMD EPYC).", "r²SCAN single point with band energies (16 atoms, 72 k-points, bands at 95 k-points): 18 s on 16 vCPUs (AMD EPYC).", "r²SCAN single point with band energies (16 atoms, 72 k-points, bands at 4 k-points): 23 s on 4 vCPUs (AMD EPYC).", "r²SCAN+SOC single point with band energies (16 atoms, 36 k-points, bands at 13 k-points): 28 s on 16 vCPUs (Intel Xeon).", "The learned potential PET-MAD, first guess at the structure, which DFT may not use (16 atoms): 12 s on 4 vCPUs (AMD EPYC).", "r²SCAN single point, 7 runs (16 atoms): from 20 s (36 k-points, spin-polarised) to 44 s (192 k-points) on 4 vCPUs (AMD EPYC), summing to 3.6 min.", "r²SCAN relaxation, 2 runs: 15 s (16 atoms, 72 k-points, 5 steps) and 2.5 min (128 atoms, 2×2×2 k-mesh, 4 steps) on 16 vCPUs (AMD EPYC).", "r²SCAN relaxation (16 atoms, 36 k-points, 5 steps): 21 s on 4 vCPUs (AMD EPYC).", "r²SCAN single point with band energies, 2 runs: 23 s (16 atoms, 96 k-points, bands at 95 k-points) and 34 s (128 atoms, 1 k-point, bands at 2 k-points) on 16 vCPUs (AMD EPYC).", "r²SCAN single point with band energies, 3 runs (16 atoms): from 13 s (8 k-points, bands at 3 k-points) to 26 s (96 k-points, bands at 4 k-points) on 4 vCPUs (AMD EPYC), summing to 52 s.", "The learned potential PET-MAD, relaxations of the shaken end members, with the choice of their supercell (128 atoms): 53 s on 4 vCPUs (AMD EPYC).", "HSE06 single point with band energies, 4 runs (16 atoms, bands at 3 k-points): from 33 s (8 k-points) to 44 s (54 k-points) on 16 vCPUs (AMD EPYC), summing to 2.5 min.", "icet and the learned potential PET-MAD, search for a special quasirandom structure, and its relaxation to start DFT from (128 atoms): 46 s on 4 vCPUs (AMD EPYC).", "r²SCAN+SOC single point with band energies, 2 runs (16 atoms, 8 k-points, bands at 3 k-points): 34 to 40 s each on 4 vCPUs (AMD EPYC).", "HSE06 single point with unfolded bands (128 atoms, 1 k-point, bands at 2 k-points): 37 min on 32 vCPUs (AMD EPYC).", "Together these used 22 vCPU-hours.", "Of these, the runs added for a random alloy's supercell (methods run: r²SCAN, a learned potential, HSE06, r²SCAN+SOC) used 22 vCPU-hours.", "A calculation may also rest on runs that weren't added for it.", "Its runs, timed or not, include those on its pure end members."]}}